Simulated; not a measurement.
{"material": "WSi₂N₄ on SnSb₂Te₄", "family": "stacked monolayers of unlike semiconductors", "design": {"first": "SnSb2Te4", "second": "WSi2N4"}, "what": "The band offsets of one monolayer on another. The barrier for an electron is the second sheet's conduction edge less the first's, and for a hole the first's valence edge less the second's. Where a sheet's two faces are of different elements, the one named last faces the other sheet. A polar sheet's free structure may be given either way up. No sheet's stability was tested. Structures are Cartesian, in Å.", "method": "Each free sheet is relaxed in r²SCAN+rVV10 within its structure type, after a rough relaxation in PBEsol. Its band edges against the vacuum are HSE06's, with r²SCAN's shift by spin–orbit coupling. A slightly strained common cell, relaxed in r²SCAN+rVV10, adds the dipole that joining makes. It stands for a twisted or incommensurate stack, on which the spacing and binding depend. The sheets' mixing of states and screening of each other are left out, as are excitons, and an alloy is one ordered cell. All is in VASP, without spin polarisation.", "check_against_measurements": {"summary": "No barrier for electrons was scored against a measurement in this family. Five between dichalcogenides of Mo, W or Pt were missed by 0.07 eV on average (Baranowski 2017, Li 2021, Catanzaro 2023, Zhao 2024, Zhang 2025). The one that was found for another sheet, from MoS₂ into BN, is converted from two measurements for holes that disagree (Xing 2020, Huberich 2026), and the calculation is 1.3 eV under their mean. The barrier for holes failed its check, mostly through doubtful measurements that it missed by up to 2.8 eV, as from WSe₂ into SnS₂ (Zribi 2019). It was 0.4 to 0.5 eV too small into BN from three dichalcogenides (Ulstrup 2019, Sushko 2020, Magorrian 2022), and 0.4 too large from MoSe₂ into PbI₂ (Xiao 2020). From WS₂ into GaS it is 0.97 eV, against 0.58 for stoichiometric GaS and 0.92 for a sulphur-poor film (Lu 2021). The least change below is a guess from those misses. No binding energy was checked.", "properties": {"barrier for electrons": {"bar": "unchecked", "least_change_taken_as_resolved": "0.6 eV"}}, "failed": {"barrier for holes": "an error in a change of 1.12 eV, against a bar of 0.35 and 1.07 for predicting no change, mostly through three doubtful measurements among nine"}}, "first": {"name": "SnSb2Te4", "formula": "SnSb2Te4", "structure_type": "seven planes, like GeBi₂Te₄", "edges_against_the_facing_vacuum_eV": {"r2SCAN": {"valence": -5.018, "conduction": -4.162}, "HSE06": {"valence": -5.117, "conduction": -4.16}, "HSE06_with_spin_orbit_shift": {"valence": -5.003, "conduction": -4.419}}, "edges_in_this_cell's_zone": ["0.12 Å⁻¹ from Γ", "Γ"], "gap_eV": 0.585, "least_direct_gap_eV": 0.7, "vacuum_rise_from_far_to_facing_side_eV": 0.0, "before_relaxing": {"symbols": ["Sn", "Te", "Te", "Sb", "Sb", "Te", "Te"], "cell": [[4.36111, 0.0, 0.0], [-2.180555, 3.776832, 0.0], [0.0, 0.0, 25.060336]], "positions": [[0.0, 0.0, 12.530168], [0.0, 2.517888, 10.63714], [2.180555, 1.258944, 14.423196], [2.180555, 1.258944, 8.655442], [-0.0, 2.517888, 16.404894], [0.0, 0.0, 7.0], [0.0, 0.0, 18.060336]]}, "relaxed": {"symbols": ["Sn", "Te", "Te", "Sb", "Sb", "Te", "Te"], "cell": [[4.321106, 0.0, 0.0], [-2.160553, 3.742188, 0.0], [0.0, 0.0, 25.060537]], "positions": [[0.0, 0.0, 12.530268], [-0.0, 2.494792, 10.636823], [2.160553, 1.247396, 14.423714], [2.160553, 1.247396, 8.658553], [-0.0, 2.494792, 16.401983], [0.0, 0.0, 7.0], [0.0, 0.0, 18.060537]]}}, "second": {"name": "WSi2N4", "formula": "WSi2N4", "structure_type": "seven planes, like MoSi₂N₄", "edges_against_the_facing_vacuum_eV": {"r2SCAN": {"valence": -5.199, "conduction": -2.913}, "HSE06": {"valence": -5.583, "conduction": -2.824}, "HSE06_with_spin_orbit_shift": {"valence": -5.598, "conduction": -2.868}}, "edges_in_this_cell's_zone": ["Γ", "K"], "gap_eV": 2.73, "least_direct_gap_eV": 2.76, "vacuum_rise_from_far_to_facing_side_eV": 0.0, "before_relaxing": {"symbols": ["N", "Si", "N", "W", "N", "Si", "N"], "cell": [[2.9484, 0.0, 0.0], [-1.4742, 2.553389, 0.0], [0.0, 0.0, 21.318539]], "positions": [[1.4742, 0.85113, 7.0], [0.0, 1.70226, 7.643982], [0.0, 1.70226, 9.463982], [0.0, 0.0, 10.659269], [0.0, 1.70226, 11.854557], [0.0, 1.70226, 13.674557], [1.4742, 0.85113, 14.318539]]}, "relaxed": {"symbols": ["N", "Si", "N", "W", "N", "Si", "N"], "cell": [[2.895136, 0.0, 0.0], [-1.447568, 2.507261, 0.0], [0.0, 0.0, 20.969224]], "positions": [[1.447568, 0.835754, 7.0], [0.0, 1.671507, 7.492922], [0.0, 1.671507, 9.227917], [0.0, -0.0, 10.484612], [0.0, 1.671507, 11.741307], [0.0, 1.671507, 13.476302], [1.447568, 0.835754, 13.969224]]}}, "alignment": "type I, with both carriers lowest in SnSb₂Te₄", "barriers_from_first_into_second_eV": {"electron": 1.397, "hole": 0.749}, "stack": {"principal_strains": [[0.0118, 0.0118], [-0.0114, -0.0114]], "spacing_A": 3.542, "rigid_binding_meV_per_A2": 16.45, "rise_of_second_sheet_by_the_dipole_eV": -0.154, "before_relaxing": {"symbols": ["Sn", "Te", "Te", "Sb", "Sb", "Te", "Te", "Sn", "Te", "Te", "Sb", "Sb", "Te", "Te", "Sn", "Te", "Te", "Sb", "Sb", "Te", "Te", "N", "Si", "N", "W", "N", "Si", "N", "N", "Si", "N", "W", "N", "Si", "N", "N", "Si", "N", "W", "N", "Si", "N", "N", "Si", "N", "W", "N", "Si", "N", "N", "Si", "N", "W", "N", "Si", "N", "N", "Si", "N", "W", "N", "Si", "N", "N", "Si", "N", "W", "N", "Si", "N"], "cell": [[7.572601, 0.0, 0.0], [3.7863, 6.558064, 0.0], [0.0, 0.0, 35.314761]], "positions": [[0.0, 0.0, 12.530268], [2.5242, 0.0, 10.636823], [5.0484, 4.372043, 14.423714], [5.0484, 4.372043, 8.658553], [2.5242, 0.0, 16.401983], [0.0, 0.0, 7.0], [0.0, 0.0, 18.060537], [3.7863, 2.186021, 12.530268], [6.310501, 2.186021, 10.636823], [5.048401, 0.0, 14.423714], [5.048401, 0.0, 8.658553], [6.310501, 2.186021, 16.401983], [3.7863, 2.186021, 7.0], [3.7863, 2.186021, 18.060537], [7.572601, 4.372043, 12.530268], [2.5242, 4.372043, 10.636823], [1.2621, 2.186021, 14.423714], [1.2621, 2.186021, 8.658553], [2.5242, 4.372043, 16.401983], [7.572601, 4.372043, 7.0], [7.572601, 4.372043, 18.060537], [7.882601, 4.542042, 28.314761], [8.964401, 3.292888, 27.821839], [8.964401, 3.292888, 26.086844], [9.505301, 4.854331, 24.830149], [8.964401, 3.292888, 23.573454], [8.964401, 3.292888, 21.838459], [7.882601, 4.542042, 21.345537], [5.1781, 5.478909, 28.314761], [6.259901, 4.229754, 27.821839], [6.259901, 4.229754, 26.086844], [6.800801, 5.791198, 24.830149], [6.259901, 4.229754, 23.573454], [6.259901, 4.229754, 21.838459], [5.1781, 5.478909, 21.345537], [5.719, 2.66831, 28.314761], [6.800801, 1.419155, 27.821839], [6.800801, 1.419155, 26.086844], [7.341701, 2.980599, 24.830149], [6.800801, 1.419155, 23.573454], [6.800801, 1.419155, 21.838459], [5.719, 2.66831, 21.345537], [3.0145, 3.605176, 28.314761], [4.0963, 2.356022, 27.821839], [4.0963, 2.356022, 26.086844], [4.6372, 3.917465, 24.830149], [4.0963, 2.356022, 23.573454], [4.0963, 2.356022, 21.838459], [3.0145, 3.605176, 21.345537], [3.5554, 0.794577, 28.314761], [8.423501, 6.103487, 27.821839], [8.423501, 6.103487, 26.086844], [5.178101, 1.106866, 24.830149], [8.423501, 6.103487, 23.573454], [8.423501, 6.103487, 21.838459], [3.5554, 0.794577, 21.345537], [8.423501, 1.731444, 28.314761], [1.9327, 0.482289, 27.821839], [1.9327, 0.482289, 26.086844], [2.4736, 2.043733, 24.830149], [1.9327, 0.482289, 23.573454], [1.9327, 0.482289, 21.838459], [8.423501, 1.731444, 21.345537], [10.046201, 6.415775, 28.314761], [3.5554, 5.166621, 27.821839], [3.5554, 5.166621, 26.086844], [0.31, 0.17, 24.830149], [3.5554, 5.166621, 23.573454], [3.5554, 5.166621, 21.838459], [10.046201, 6.415775, 21.345537]]}, "relaxed": {"symbols": ["Sn", "Te", "Te", "Sb", "Sb", "Te", "Te", "Sn", "Te", "Te", "Sb", "Sb", "Te", "Te", "Sn", "Te", "Te", "Sb", "Sb", "Te", "Te", "N", "Si", "N", "W", "N", "Si", "N", "N", "Si", "N", "W", "N", "Si", "N", "N", "Si", "N", "W", "N", "Si", "N", "N", "Si", "N", "W", "N", "Si", "N", "N", "Si", "N", "W", "N", "Si", "N", "N", "Si", "N", "W", "N", "Si", "N", "N", "Si", "N", "W", "N", "Si", "N"], "cell": [[7.572601, 0.0, 0.0], [3.7863, 6.558064, 0.0], [0.0, 0.0, 35.569497]], "positions": [[-0.000546, 0.000144, 12.511566], [2.524198, 6e-05, 10.617715], [5.048073, 4.372262, 14.4098], [5.048398, 4.372071, 8.636943], [2.523276, -0.000385, 16.389828], [9.7e-05, 7e-05, 7.000537], [0.002402, 0.000259, 18.028955], [3.786334, 2.185708, 12.512702], [6.310543, 2.185893, 10.617695], [5.048771, -0.000286, 14.408116], [5.04849, 3.5e-05, 8.63696], [6.310254, 2.186683, 16.38905], [3.786331, 2.186028, 7.0], [3.786749, 2.187225, 18.028103], [7.572983, 4.372279, 12.512988], [10.096837, 4.372119, 10.617733], [1.262127, 2.186103, 14.409157], [1.26208, 2.185953, 8.636971], [10.098059, 4.371777, 16.389229], [7.572593, 4.371995, 7.000074], [7.569865, 4.370589, 18.024566], [7.882625, 4.542426, 28.569497], [8.964849, 3.293649, 28.06488], [8.96481, 3.293397, 26.333373], [9.505354, 4.854811, 25.068719], [8.965514, 3.292168, 23.804311], [8.965238, 3.29242, 22.074687], [7.883205, 4.542171, 21.580193], [5.178552, 5.478591, 28.569287], [6.26038, 4.229215, 28.064605], [6.260042, 4.229715, 26.333068], [6.800592, 5.790964, 25.068295], [6.259188, 4.228949, 23.803622], [6.25937, 4.228908, 22.073387], [5.177944, 5.478202, 21.566952], [5.719111, 2.668146, 28.569143], [6.80136, 1.419442, 28.06498], [6.801184, 1.41935, 26.333469], [7.342235, 2.980502, 25.068616], [6.801324, 1.419314, 23.802333], [6.800887, 1.419678, 22.071684], [5.719614, 2.668355, 21.56567], [3.014692, 3.605367, 28.569365], [4.095868, 2.355772, 28.064818], [4.096153, 2.356103, 26.333294], [4.636987, 3.917248, 25.068364], [4.096076, 2.356138, 23.801217], [4.09598, 2.355746, 22.069975], [3.013733, 3.606176, 21.567821], [3.555229, 0.794459, 28.568837], [8.423805, 6.104154, 28.064692], [8.423384, 6.10369, 26.333096], [5.178188, 1.107576, 25.068778], [8.423562, 6.104649, 23.805531], [8.422988, 6.104114, 22.076025], [3.554616, 0.792596, 21.569753], [8.423882, 1.731309, 28.569147], [1.932601, 0.481945, 28.064413], [1.93296, 0.482026, 26.333088], [2.473674, 2.043745, 25.068592], [1.931794, 0.48244, 23.802429], [1.931851, 0.481505, 22.071452], [8.423935, 1.73176, 21.565892], [10.046615, 6.41585, 28.569224], [3.555763, 5.166743, 28.065065], [3.555426, 5.166538, 26.333379], [0.310197, 0.170097, 25.068606], [3.555512, 5.166721, 23.802254], [3.554213, 5.16659, 22.071666], [10.043857, 6.415959, 21.570292]]}}, "run_times": ["r²SCAN+rVV10 relaxation of a free sheet in VASP, on 8×8 k-points (7 atoms): 630 s on 16 vCPUs (AMD EPYC).", "r²SCAN and HSE06 bands of a free sheet in VASP, on 12×12 k-points (7 atoms): 461 s on 16 vCPUs (AMD EPYC).", "r²SCAN bands of a free sheet with spin–orbit coupling in VASP, on 24×24 k-points (7 atoms): 1,059 s on 16 vCPUs (Intel Xeon).", "r²SCAN+rVV10 relaxation of a free sheet in VASP, on 11×11 k-points (7 atoms): 219 s on 16 vCPUs (AMD EPYC).", "r²SCAN and HSE06 bands of a free sheet in VASP, on 18×18 k-points (7 atoms): 476 s on 16 vCPUs (Intel Xeon).", "r²SCAN bands of a free sheet with spin–orbit coupling in VASP, on 36×36 k-points (7 atoms): 925 s on 16 vCPUs (AMD EPYC).", "r²SCAN+rVV10 search for the stack's spacing in VASP, on 3×3 k-points (70 atoms): 779 s on 16 vCPUs (AMD EPYC).", "r²SCAN+rVV10 relaxation of the stack in VASP, on 3×3 k-points (70 atoms): 1,473 s on 16 vCPUs (AMD EPYC).", "r²SCAN+rVV10 energy and dipole of the stack in VASP, on 3×3 k-points (70 atoms): 875 s on 16 vCPUs (AMD EPYC).", "r²SCAN+rVV10 energy and dipole of the stack's lower sheet in VASP, on 3×3 k-points (21 atoms): 377 s on 16 vCPUs (AMD EPYC).", "r²SCAN+rVV10 energy and dipole of the stack's upper sheet in VASP, on 3×3 k-points (49 atoms): 768 s on 16 vCPUs (AMD EPYC)."]}